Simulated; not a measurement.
{"formula": "GaSeBr", "space_group": "Pmn2_1", "property": "Bader charges", "method": {"name": "r²SCAN+rVV10, with Bader's analysis of the density", "program": "our DFT code", "known_error": "In our tests on over 100 crystals, our DFT code's and VASP's mean charges of an element differed by 0.01 e in the median, and by about 0.3 e at most, in perchlorates, where our DFT code's match a calculation with all the electrons."}, "notes": ["A Bader charge is not an oxidation state: in a salt it's usually smaller, and in an alloy it also counts how the atoms share the space.", "Our own script averages the atoms' charges, and gives any maximum of the density on a bond between two like atoms of a non-metal or metalloid to those atoms.", "The remaining notes are on the crystal's structure and ground state.", "The gap in r²SCAN+rVV10 is typically 20 to 30% too narrow, by our tests."], "values": {"mean_charges_e": {"Ga": 1.15, "Se": -0.66, "Br": -0.49}, "mean_basin_volumes_Å3": {"Ga": 14.0, "Se": 31.0, "Br": 37.0}}, "structure": {"cell": {"a": 3.826, "b": 7.791, "c": 5.504}, "sites": [["Ga", "2a", 0, 0.1212, 0], ["Se", "2a", 0, 0.8537, 0.2255], ["Br", "2a", 0, 0.3641, 0.2357]], "relaxed_in": "r²SCAN+rVV10", "starting_structure": "a calculated one from the Alexandria database"}, "ground_state": {"method": "r²SCAN+rVV10", "program": "our DFT code", "energy_above_hull_meV_per_atom": 0, "magnetic_order": "none"}, "run_times": {"this_property": ["Our DFT code, r²SCAN+rVV10 single point with Bader charges (6 atoms, 240 k-points): 31 s on 4 vCPUs (Intel Xeon)."]}}